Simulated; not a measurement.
{"material": "Zn₀.₃₁₂₅Cd₀.₆₈₇₅Se/GaP₀.₁₈₇₅Sb₀.₈₁₂₅ on InAs(110)", "family": "junctions between semiconductors of different families", "design": {"substrate": "InAs", "face": "110", "first": "Zn0.3125Cd0.6875Se", "second": "GaP0.1875Sb0.8125"}, "junction": "Zn₀.₃₁₂₅Cd₀.₆₈₇₅Se/GaP₀.₁₈₇₅Sb₀.₈₁₂₅ on InAs(110)", "substrate": "InAs", "face": "110", "method": "VASP. Each layer is strained to the substrate's lattice and relaxed in r²SCAN+rVV10. Its band edges are HSE06's, plus the shift that spin–orbit coupling gives the valence edge in r²SCAN. A superlattice of the two, relaxed in r²SCAN, lines them up. An alloy's conduction edge is the centre of its lowest unfolded valley. Its valence edge comes from the centre of its cell's three top levels, split again by the standard three-band formula, with its parents' calculated splitting under this strain and the cell's own strength of spin–orbit coupling.", "check_against_measurements": {"summary": "Against 14 measured junctions between families, the barrier for holes missed by 0.38 eV on average and by up to 0.75. Ten have germanium or its tin alloy as one side, six of them from one laboratory, and all ten steps came out too large in size. Only two join a III–V to a II–VI, and both came out about 0.2 eV too small. The other two, with silicon and copper chloride, came out 0.6 eV too small, and silicon-rich layers were left out of these rules after that was seen. Ten were measured on (001), where the offset depends on the interface's make-up, and all were calculated on (110). Barriers for electrons missed by 0.34 on average, their changes were no better than predicting none, and the gaps weren't scored.", "properties": {"barrier for holes": {"bar": "missed, with values 0.38 eV off on average against a bar of 0.34, though its error in a change is 0.17 where predicting no change has 0.49", "least_change_taken_as_resolved": "0.65 eV"}}, "failed": {"barrier for electrons": "an error in a change of 0.34 eV, against a bar of 0.17 and 0.33 for predicting no change"}}, "limits": "The atoms are at rest and the interfaces abrupt. Each layer is taken as coherent and uniform, whether or not it could be grown so. This method's gaps are mostly too small, by up to about 0.3 eV in cubic III–V compounds, 0.5 in cubic II–VI ones and 0.9 in ZnO, so it can close a narrow gap that is really open. Real interfaces between families mix and dope each other, which is left out. Against the centre of the top levels in cells of 256 atoms, in r²SCAN without spin–orbit coupling, an alloy's valence edge was mostly within 0.04 eV, but up to 0.12 too low in alloys of very unlike anions, whose highest, partly localised level lay up to 0.18 above it. The small cell also mixes the valleys, so the conduction edge can lie 0.3 eV above the cell's lowest level, and is then uncertain by about 0.1.", "definition": "A barrier is the step in energy that a carrier meets in passing from the first layer into the second, as the mean of the superlattice's two interfaces. For electrons it is the second layer's conduction edge less the first's, and for holes the first layer's valence edge less the second's.", "barriers_eV": {"HSE06": {"electrons": 0.394, "holes": -1.326}, "HSE06 with spin–orbit coupling": {"electrons": 0.394, "holes": -1.392}}, "alignment_as_calculated": "of type II, with electrons in the first layer and holes in the second, whose edges lie 0.03 eV apart (within the method's error of touching), though its smaller barrier is near enough to zero for the method's error to change the type", "first_layer": {"material": "Zn0.3125Cd0.6875Se", "cell": "one special quasirandom structure of 32 atoms", "unstrained_a_by_Vegards_law_A": 5.969, "mean_strain_in_plane_percent": 1.96, "strain_along_growth_axis_percent": -1.89, "mean_tensile_stress_in_plane_GPa": 1.8, "mean_bond_lengths_A": {"Cd–Se": 2.657, "Zn–Se": 2.493}, "band_gap_eV": {"HSE06": 1.499, "HSE06 with spin–orbit coupling": 1.425}, "HSE06_valleys_above_conduction_edge_eV": {"Γ": [0.0], "L": [1.62, 1.61, 1.84, 1.84], "X": [2.32, 2.32, 2.21], "Δ": [2.43, 2.42, 2.34]}, "splitting_of_top_two_valence_bands_from_its_parents_under_this_strain_eV": 0.139, "small_cells_own_highest_level_above_the_valence_edge_eV": 0.005, "structure_before_relaxing": {"cell_A": [[8.607, 0.0, 0.0], [0.0, 12.172, 0.0], [0.0, 0.0, 8.344]], "symbols": ["Zn", "Se", "Cd", "Se", "Zn", "Se", "Zn", "Se", "Cd", "Se", "Zn", "Se", "Cd", "Se", "Cd", "Se", "Zn", "Se", "Cd", "Se", "Cd", "Se", "Cd", "Se", "Cd", "Se", "Cd", "Se", "Cd", "Se", "Cd", "Se"], "positions_A": [[0.0, 0.0, 1.043], [0.0, 1.522, 3.129], [2.152, 3.043, 3.129], [2.152, 4.564, 1.043], [0.0, 0.0, 5.215], [0.0, 1.522, 7.301], [2.152, 3.043, 7.301], [2.152, 4.564, 5.215], [0.0, 6.086, 1.043], [0.0, 7.608, 3.129], [2.152, 9.129, 3.129], [2.152, 10.65, 1.043], [0.0, 6.086, 5.215], [0.0, 7.608, 7.301], [2.152, 9.129, 7.301], [2.152, 10.65, 5.215], [4.303, 0.0, 1.043], [4.303, 1.522, 3.129], [6.455, 3.043, 3.129], [6.455, 4.564, 1.043], [4.303, 0.0, 5.215], [4.303, 1.522, 7.301], [6.455, 3.043, 7.301], [6.455, 4.564, 5.215], [4.303, 6.086, 1.043], [4.303, 7.608, 3.129], [6.455, 9.129, 3.129], [6.455, 10.65, 1.043], [4.303, 6.086, 5.215], [4.303, 7.608, 7.301], [6.455, 9.129, 7.301], [6.455, 10.65, 5.215]]}, "structure_after_relaxing": {"cell_A": [[8.607, 0.0, 0.0], [0.0, 12.172, 0.0], [0.0, 0.0, 8.282]], "symbols": ["Zn", "Se", "Cd", "Se", "Zn", "Se", "Zn", "Se", "Cd", "Se", "Zn", "Se", "Cd", "Se", "Cd", "Se", "Zn", "Se", "Cd", "Se", "Cd", "Se", "Cd", "Se", "Cd", "Se", "Cd", "Se", "Cd", "Se", "Cd", "Se"], "positions_A": [[0.034, -0.015, 1.025], [0.002, 1.331, 3.109], [2.126, 2.917, 3.098], [2.14, 4.443, 0.937], [0.036, -0.021, 5.19], [0.13, 1.41, 7.246], [2.143, 2.921, 7.272], [2.153, 4.413, 5.286], [0.041, 6.058, 1.053], [0.129, 7.752, 3.092], [2.134, 9.235, 3.077], [2.154, 10.785, 1.13], [0.047, 6.054, 5.151], [-0.001, 7.655, 7.248], [2.132, 9.21, 7.275], [2.034, 10.684, 5.078], [4.268, -0.009, 1.024], [4.307, 1.428, 3.005], [6.485, 2.92, 3.09], [6.453, 4.58, 1.042], [4.262, -0.04, 5.195], [4.19, 1.505, 7.35], [6.487, 2.906, 7.261], [6.454, 4.553, 5.167], [4.251, 6.074, 1.054], [4.175, 7.785, 3.105], [6.472, 9.202, 3.071], [6.452, 10.907, 1.019], [4.255, 6.064, 5.154], [4.3, 7.688, 7.243], [6.47, 9.205, 7.275], [6.569, 10.807, 5.185]]}}, "second_layer": {"material": "GaP0.1875Sb0.8125", "cell": "one special quasirandom structure of 32 atoms", "unstrained_a_by_Vegards_law_A": 5.983, "mean_strain_in_plane_percent": 1.72, "strain_along_growth_axis_percent": -0.86, "mean_tensile_stress_in_plane_GPa": 2.2, "mean_bond_lengths_A": {"Ga–P": 2.442, "Ga–Sb": 2.657}, "band_gap_eV": {"HSE06": 0.568, "HSE06 with spin–orbit coupling": 0.427}, "HSE06_valleys_above_conduction_edge_eV": {"Γ": [0.0], "L": [0.23, 0.23, 0.46, 0.46], "Δ": [0.73, 0.71, 0.73], "X": [0.79, 0.74, 0.72]}, "splitting_of_top_two_valence_bands_from_its_parents_under_this_strain_eV": 0.137, "small_cells_own_highest_level_above_the_valence_edge_eV": 0.032, "structure_before_relaxing": {"cell_A": [[8.607, 0.0, 0.0], [0.0, 12.172, 0.0], [0.0, 0.0, 8.375]], "symbols": ["Ga", "P", "Ga", "P", "Ga", "Sb", "Ga", "Sb", "Ga", "P", "Ga", "Sb", "Ga", "Sb", "Ga", "Sb", "Ga", "Sb", "Ga", "Sb", "Ga", "Sb", "Ga", "Sb", "Ga", "Sb", "Ga", "Sb", "Ga", "Sb", "Ga", "Sb"], "positions_A": [[0.0, 0.0, 1.047], [0.0, 1.522, 3.141], [2.152, 3.043, 3.141], [2.152, 4.564, 1.047], [0.0, 0.0, 5.234], [0.0, 1.522, 7.328], [2.152, 3.043, 7.328], [2.152, 4.564, 5.234], [0.0, 6.086, 1.047], [0.0, 7.608, 3.141], [2.152, 9.129, 3.141], [2.152, 10.65, 1.047], [0.0, 6.086, 5.234], [0.0, 7.608, 7.328], [2.152, 9.129, 7.328], [2.152, 10.65, 5.234], [4.303, 0.0, 1.047], [4.303, 1.522, 3.141], [6.455, 3.043, 3.141], [6.455, 4.564, 1.047], [4.303, 0.0, 5.234], [4.303, 1.522, 7.328], [6.455, 3.043, 7.328], [6.455, 4.564, 5.234], [4.303, 6.086, 1.047], [4.303, 7.608, 3.141], [6.455, 9.129, 3.141], [6.455, 10.65, 1.047], [4.303, 6.086, 5.234], [4.303, 7.608, 7.328], [6.455, 9.129, 7.328], [6.455, 10.65, 5.234]]}, "structure_after_relaxing": {"cell_A": [[8.607, 0.0, 0.0], [0.0, 12.172, 0.0], [0.0, 0.0, 8.389]], "symbols": ["Ga", "P", "Ga", "P", "Ga", "Sb", "Ga", "Sb", "Ga", "P", "Ga", "Sb", "Ga", "Sb", "Ga", "Sb", "Ga", "Sb", "Ga", "Sb", "Ga", "Sb", "Ga", "Sb", "Ga", "Sb", "Ga", "Sb", "Ga", "Sb", "Ga", "Sb"], "positions_A": [[0.005, 0.117, 1.19], [0.029, 1.573, 3.114], [2.016, 3.044, 3.027], [2.085, 4.568, 1.114], [0.029, 0.149, 5.089], [0.023, 1.572, 7.36], [2.114, 3.19, 7.501], [2.104, 4.578, 5.215], [0.123, 6.071, 1.177], [0.031, 7.566, 3.113], [2.004, 8.991, 3.144], [2.102, 10.66, 1.102], [0.01, 6.195, 5.093], [0.026, 7.582, 7.354], [2.123, 9.159, 7.338], [2.104, 10.664, 5.185], [4.307, -0.052, 1.084], [4.289, 1.576, 3.122], [6.609, 2.916, 3.132], [6.482, 4.579, 1.098], [4.287, -0.011, 5.212], [4.276, 1.567, 7.369], [6.479, 3.07, 7.346], [6.511, 4.572, 5.188], [4.134, 5.92, 1.091], [4.282, 7.584, 3.123], [6.612, 8.963, 3.113], [6.513, 10.661, 1.096], [4.304, 6.034, 5.218], [4.275, 7.575, 7.37], [6.484, 9.118, 7.359], [6.51, 10.658, 5.187]]}}, "superlattice_before_relaxing": {"cell_A": [[8.607, 0.0, 0.0], [0.0, 12.172, 0.0], [0.0, 0.0, 33.341]], "symbols": ["Zn", "Se", "Cd", "Se", "Zn", "Se", "Zn", "Se", "Cd", "Se", "Zn", "Se", "Cd", "Se", "Cd", "Se", "Zn", "Se", "Cd", "Se", "Cd", "Se", "Cd", "Se", "Cd", "Se", "Cd", "Se", "Cd", "Se", "Cd", "Se", "Zn", "Se", "Cd", "Se", "Zn", "Se", "Zn", "Se", "Cd", "Se", "Zn", "Se", "Cd", "Se", "Cd", "Se", "Zn", "Se", "Cd", "Se", "Cd", "Se", "Cd", "Se", "Cd", "Se", "Cd", "Se", "Cd", "Se", "Cd", "Se", "Ga", "P", "Ga", "P", "Ga", "Sb", "Ga", "Sb", "Ga", "P", "Ga", "Sb", "Ga", "Sb", "Ga", "Sb", "Ga", "Sb", "Ga", "Sb", "Ga", "Sb", "Ga", "Sb", "Ga", "Sb", "Ga", "Sb", "Ga", "Sb", "Ga", "Sb", "Ga", "P", "Ga", "P", "Ga", "Sb", "Ga", "Sb", "Ga", "P", "Ga", "Sb", "Ga", "Sb", "Ga", "Sb", "Ga", "Sb", "Ga", "Sb", "Ga", "Sb", "Ga", "Sb", "Ga", "Sb", "Ga", "Sb", "Ga", "Sb", "Ga", "Sb"], "positions_A": [[0.034, 12.157, 1.025], [0.002, 1.331, 3.109], [2.126, 2.917, 3.098], [2.14, 4.443, 0.937], [0.036, 12.151, 5.19], [0.13, 1.41, 7.246], [2.143, 2.921, 7.272], [2.153, 4.413, 5.286], [0.041, 6.058, 1.053], [0.129, 7.752, 3.092], [2.134, 9.235, 3.077], [2.154, 10.785, 1.13], [0.047, 6.054, 5.151], [8.606, 7.655, 7.248], [2.132, 9.21, 7.275], [2.034, 10.684, 5.078], [4.268, 12.163, 1.024], [4.307, 1.428, 3.005], [6.485, 2.92, 3.09], [6.453, 4.58, 1.042], [4.262, 12.132, 5.195], [4.19, 1.505, 7.35], [6.487, 2.906, 7.261], [6.454, 4.553, 5.167], [4.251, 6.074, 1.054], [4.175, 7.785, 3.105], [6.472, 9.202, 3.071], [6.452, 10.907, 1.019], [4.255, 6.064, 5.154], [4.3, 7.688, 7.243], [6.47, 9.205, 7.275], [6.569, 10.807, 5.185], [0.034, 12.157, 9.307], [0.002, 1.331, 11.39], [2.126, 2.917, 11.379], [2.14, 4.443, 9.218], [0.036, 12.151, 13.471], [0.13, 1.41, 15.528], [2.143, 2.921, 15.554], [2.153, 4.413, 13.568], [0.041, 6.058, 9.334], [0.129, 7.752, 11.373], [2.134, 9.235, 11.358], [2.154, 10.785, 9.411], [0.047, 6.054, 13.432], [8.606, 7.655, 15.53], [2.132, 9.21, 15.557], [2.034, 10.684, 13.359], [4.268, 12.163, 9.306], [4.307, 1.428, 11.286], [6.485, 2.92, 11.372], [6.453, 4.58, 9.323], [4.262, 12.132, 13.476], [4.19, 1.505, 15.631], [6.487, 2.906, 15.542], [6.454, 4.553, 13.449], [4.251, 6.074, 9.335], [4.175, 7.785, 11.386], [6.472, 9.202, 11.352], [6.452, 10.907, 9.3], [4.255, 6.064, 13.436], [4.3, 7.688, 15.524], [6.47, 9.205, 15.557], [6.569, 10.807, 13.466], [0.005, 0.117, 17.753], [0.029, 1.573, 19.677], [2.016, 3.044, 19.59], [2.085, 4.568, 17.677], [0.029, 0.149, 21.652], [0.023, 1.572, 23.923], [2.114, 3.19, 24.064], [2.104, 4.578, 21.778], [0.123, 6.071, 17.74], [0.031, 7.566, 19.676], [2.004, 8.991, 19.707], [2.102, 10.66, 17.665], [0.01, 6.195, 21.656], [0.026, 7.582, 23.917], [2.123, 9.159, 23.901], [2.104, 10.664, 21.748], [4.307, 12.12, 17.647], [4.289, 1.576, 19.685], [6.609, 2.916, 19.695], [6.482, 4.579, 17.661], [4.287, 12.161, 21.775], [4.276, 1.567, 23.932], [6.479, 3.07, 23.909], [6.511, 4.572, 21.751], [4.134, 5.92, 17.654], [4.282, 7.584, 19.686], [6.612, 8.963, 19.676], [6.513, 10.661, 17.659], [4.304, 6.034, 21.781], [4.275, 7.575, 23.933], [6.484, 9.118, 23.922], [6.51, 10.658, 21.75], [0.005, 0.117, 26.142], [0.029, 1.573, 28.066], [2.016, 3.044, 27.979], [2.085, 4.568, 26.066], [0.029, 0.149, 30.041], [0.023, 1.572, 32.312], [2.114, 3.19, 32.453], [2.104, 4.578, 30.167], [0.123, 6.071, 26.128], [0.031, 7.566, 28.064], [2.004, 8.991, 28.096], [2.102, 10.66, 26.054], [0.01, 6.195, 30.045], [0.026, 7.582, 32.306], [2.123, 9.159, 32.29], [2.104, 10.664, 30.137], [4.307, 12.12, 26.035], [4.289, 1.576, 28.074], [6.609, 2.916, 28.083], [6.482, 4.579, 26.049], [4.287, 12.161, 30.164], [4.276, 1.567, 32.321], [6.479, 3.07, 32.298], [6.511, 4.572, 30.14], [4.134, 5.92, 26.043], [4.282, 7.584, 28.075], [6.612, 8.963, 28.065], [6.513, 10.661, 26.048], [4.304, 6.034, 30.17], [4.275, 7.575, 32.322], [6.484, 9.118, 32.311], [6.51, 10.658, 30.139]]}, "superlattice_after_relaxing": {"cell_A": [[8.607, 0.0, 0.0], [0.0, 12.172, 0.0], [0.0, 0.0, 33.341]], "symbols": ["Zn", "Se", "Cd", "Se", "Zn", "Se", "Zn", "Se", "Cd", "Se", "Zn", "Se", "Cd", "Se", "Cd", "Se", "Zn", "Se", "Cd", "Se", "Cd", "Se", "Cd", "Se", "Cd", "Se", "Cd", "Se", "Cd", "Se", "Cd", "Se", "Zn", "Se", "Cd", "Se", "Zn", "Se", "Zn", "Se", "Cd", "Se", "Zn", "Se", "Cd", "Se", "Cd", "Se", "Zn", "Se", "Cd", "Se", "Cd", "Se", "Cd", "Se", "Cd", "Se", "Cd", "Se", "Cd", "Se", "Cd", "Se", "Ga", "P", "Ga", "P", "Ga", "Sb", "Ga", "Sb", "Ga", "P", "Ga", "Sb", "Ga", "Sb", "Ga", "Sb", "Ga", "Sb", "Ga", "Sb", "Ga", "Sb", "Ga", "Sb", "Ga", "Sb", "Ga", "Sb", "Ga", "Sb", "Ga", "Sb", "Ga", "P", "Ga", "P", "Ga", "Sb", "Ga", "Sb", "Ga", "P", "Ga", "Sb", "Ga", "Sb", "Ga", "Sb", "Ga", "Sb", "Ga", "Sb", "Ga", "Sb", "Ga", "Sb", "Ga", "Sb", "Ga", "Sb", "Ga", "Sb", "Ga", "Sb"], "positions_A": [[0.027, 12.027, 1.015], [0.011, 1.156, 3.134], [2.137, 2.743, 3.094], [2.167, 4.407, 1.009], [0.043, 12.005, 5.228], [0.13, 1.262, 7.281], [2.145, 2.763, 7.308], [2.156, 4.232, 5.303], [0.022, 6.004, 0.956], [0.131, 7.57, 3.122], [2.13, 9.048, 3.088], [2.155, 10.606, 1.097], [0.057, 5.88, 5.185], [8.613, 7.487, 7.282], [2.137, 9.046, 7.262], [2.034, 10.532, 5.068], [4.277, 12.046, 0.985], [4.305, 1.235, 3.026], [6.484, 2.725, 3.063], [6.444, 4.45, 1.043], [4.268, 11.965, 5.237], [4.195, 1.353, 7.381], [6.489, 2.756, 7.237], [6.46, 4.381, 5.13], [4.283, 6.073, 1.031], [4.181, 7.636, 3.197], [6.483, 9.012, 3.081], [6.453, 10.697, 0.981], [4.256, 5.882, 5.211], [4.307, 7.528, 7.282], [6.481, 9.046, 7.274], [6.581, 10.65, 5.178], [0.039, 12.012, 9.343], [0.003, 1.169, 11.436], [2.134, 2.747, 11.427], [2.142, 4.285, 9.265], [0.04, 11.994, 13.528], [0.148, 1.443, 15.52], [2.093, 3.102, 15.776], [2.157, 4.289, 13.591], [0.043, 5.911, 9.393], [0.123, 7.614, 11.436], [2.13, 9.091, 11.342], [2.153, 10.632, 9.399], [0.047, 5.885, 13.476], [8.648, 7.393, 15.676], [2.133, 9.041, 15.535], [2.041, 10.529, 13.346], [4.267, 12.018, 9.344], [4.311, 1.256, 11.337], [6.487, 2.749, 11.319], [6.456, 4.432, 9.296], [4.261, 11.997, 13.565], [4.141, 1.531, 15.634], [6.485, 2.912, 15.524], [6.445, 4.435, 13.345], [4.251, 5.923, 9.385], [4.182, 7.663, 11.417], [6.478, 9.089, 11.366], [6.456, 10.762, 9.299], [4.249, 5.918, 13.432], [4.264, 7.4, 15.635], [6.479, 8.963, 15.62], [6.566, 10.631, 13.53], [0.019, 0.255, 17.736], [0.026, 1.736, 19.646], [2.01, 3.197, 19.606], [2.067, 4.622, 17.653], [0.025, 0.287, 21.612], [0.022, 1.721, 23.883], [2.114, 3.342, 24.034], [2.1, 4.748, 21.768], [0.123, 6.12, 17.806], [0.031, 7.727, 19.648], [2.0, 9.159, 19.695], [2.088, 10.803, 17.647], [0.004, 6.363, 21.638], [0.024, 7.745, 23.897], [2.123, 9.321, 23.916], [2.1, 10.806, 21.754], [4.278, 12.253, 17.667], [4.288, 1.746, 19.67], [6.611, 3.082, 19.719], [6.493, 4.666, 17.647], [4.285, 12.297, 21.737], [4.271, 1.711, 23.893], [6.473, 3.215, 23.918], [6.509, 4.734, 21.77], [4.128, 5.949, 17.685], [4.279, 7.744, 19.616], [6.614, 9.15, 19.652], [6.511, 10.846, 17.631], [4.304, 6.203, 21.73], [4.273, 7.736, 23.893], [6.481, 9.276, 23.924], [6.507, 10.799, 21.751], [0.004, 0.279, 26.113], [0.03, 1.757, 28.023], [2.015, 3.229, 27.946], [2.088, 4.724, 26.024], [0.014, 0.332, 29.976], [-0.003, 1.549, 32.331], [2.137, 3.076, 32.25], [2.096, 4.73, 30.153], [0.125, 6.214, 26.083], [0.035, 7.701, 28.015], [2.002, 9.136, 28.123], [2.102, 10.817, 26.077], [0.002, 6.372, 30.011], [-0.007, 7.804, 32.219], [2.133, 9.316, 32.302], [2.09, 10.846, 30.153], [4.304, 12.285, 26.011], [4.282, 1.752, 28.041], [6.605, 3.089, 28.105], [6.478, 4.734, 26.054], [4.295, 12.299, 30.092], [4.307, 1.554, 32.315], [6.471, 3.102, 32.311], [6.517, 4.716, 30.205], [4.131, 6.078, 25.995], [4.279, 7.717, 28.042], [6.615, 9.091, 28.05], [6.509, 10.817, 26.048], [4.307, 6.194, 30.16], [4.313, 7.822, 32.246], [6.477, 9.344, 32.243], [6.52, 10.843, 30.07]]}, "run_times": ["r²SCAN+rVV10 relaxation of a strained layer in VASP, 2 runs (32 atoms): 1,890 to 2,828 s each on 16 vCPUs (Intel Xeon).", "r²SCAN and HSE06 levels of a strained layer in VASP, 2 runs (32 atoms): 2,993 to 3,964 s each on 16 vCPUs (AMD EPYC, Intel Xeon).", "r²SCAN levels of a strained layer, without and with spin–orbit coupling, in VASP, 2 runs (32 atoms): 569 to 986 s each on 16 vCPUs (AMD EPYC).", "r²SCAN relaxation of the superlattice in VASP (128 atoms): 2,986 s on 60 vCPUs (Intel Xeon)."]}